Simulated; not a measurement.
{"series": "A molecule breaks one of a surface atom's bonds (the etchant: H₂O; the proton's relay: none; the surface: Ge(100)-(2×1), with one Cl on each dimer atom; the site: 1; the atom's end groups at first: Cl; the kind of bond: one to the solid; the earlier steps' gas: Cl₂)", "what_changes": "the number of earlier steps on that atom", "about": "These values are gathered from the members' own records, and the series may have further members that aren't given here. A pair of members is compared in the methods that have both. The methods disagree on it if two put it in opposite orders, each by more than any stated margin, and it's otherwise too close to tell if one is within that margin. Signs are counted likewise. A percentage is null where the mean size is within the margin. Agreement between methods doesn't show that they're right.", "quantities": [{"quantity": "the adsorption energy, in eV", "methods_and_checks": ["Plane-wave PAW DFT on slabs in VASP 6.6.1, with no zero-point terms. A learned potential proposed the structures, r²SCAN+rVV10 converged them, and any other method is a single point on those. Where 17 saddles from the same search were set against experiments, mostly for small molecules on silicon and metals, r²SCAN+rVV10's energy from the gas was off by 0.38 eV on average (70% of their mean size), and too low in 16. Against seven measured activation energies of eliminations from silanes, halodisilanes and germanes in the gas, r²SCAN+rVV10 with zero-point terms was off by 0.18 eV on average (8%), and missed our mark on the changes between like reactions (0.28 eV off, or about 100% of their mean size). On those molecules ωB97M-V (7%) and CCSD(T) (5%) met our marks. The highest step of one atom's removal didn't predict the measured activation energies of eight whole etches of Si and SiO₂, and missed our mark. Three of those, all by halogens or their atoms, had a stage for which no path to a stable product was found, and the other five were off by 0.8 eV on average (about 80%). These checks, and any counts of repeated searches, are from calculations in our DFT code, another code. The quickest 26 of 28 steps that were searched afresh in both codes had the same sort of outcome, though in one a search found only a part of the path. Their r²SCAN+rVV10 barriers and other energies differed by a mean 0.018 eV (under 2%), and by at most 0.05 eV but for two reaction energies (0.13 and 0.28 eV), whose searches probably found different products. The other 2 weren't compared. RPBE has no dispersion term, so can put a state that dispersion binds, as it does a large adsorbed molecule, far too high. The methods' agreement is therefore also counted without it. A value “on a cluster” is a hybrid's on the slab, corrected to the named method on a cluster that is cut from it, and so isn't independent of that hybrid's."], "members": [{"member": "0, (*Ge)₂(*GeCl)GeCl, bond to *GeCl (a dimer bond)", "r²SCAN+rVV10": -0.59, "HSE06-D3(BJ)": -0.51, "rev-vdW-DF2": -0.53, "RPBE": 0.07, "ωB97M-V on a cluster": -0.53}, {"member": "1, (*Ge)₂GeCl₂, bond to *Ge (a back bond)", "note": "Its own record lists a doubt. Its path starts with one bond already parted, for which no saddle was located. Its layer is crowded, and the value includes that strain or its relief.", "r²SCAN+rVV10": -0.46, "HSE06-D3(BJ)": -0.36, "rev-vdW-DF2": -0.42, "RPBE": 0.25, "ωB97M-V on a cluster": -0.39}], "agreement": {"margin": 0.03, "all methods but RPBE and ωB97M-V on a cluster": {"on_each_member's_sign": {"agree": 2, "disagree": 0}, "on_each_pair's_order": {"agree": 1, "disagree": 0}}, "all methods": {"on_each_member's_sign": {"agree": 0, "disagree": 2}, "on_each_pair's_order": {"agree": 1, "disagree": 0}}, "HSE06-D3(BJ) against r²SCAN+rVV10": {"on_each_member's_sign": {"agree": 2, "disagree": 0}, "on_each_pair's_order": {"agree": 1, "disagree": 0}, "mean_difference": 0.09, "mean_absolute_difference_as_percent_of_the_mean_size": 17.1, "mean_absolute_difference_in_changes_between_members_as_percent_of_their_mean_size": 15.4}, "rev-vdW-DF2 against r²SCAN+rVV10": {"on_each_member's_sign": {"agree": 2, "disagree": 0}, "on_each_pair's_order": {"agree": 1, "disagree": 0}, "mean_difference": 0.05, "mean_absolute_difference_as_percent_of_the_mean_size": 9.5, "mean_absolute_difference_in_changes_between_members_as_percent_of_their_mean_size": 15.4}, "RPBE against r²SCAN+rVV10": {"on_each_member's_sign": {"agree": 0, "disagree": 2}, "on_each_pair's_order": {"agree": 1, "disagree": 0}, "mean_difference": 0.685, "mean_absolute_difference_as_percent_of_the_mean_size": 130.5, "mean_absolute_difference_in_changes_between_members_as_percent_of_their_mean_size": 38.5}, "ωB97M-V on a cluster against r²SCAN+rVV10": {"on_each_member's_sign": {"agree": 2, "disagree": 0}, "on_each_pair's_order": {"agree": 1, "disagree": 0}, "mean_difference": 0.065, "mean_absolute_difference_as_percent_of_the_mean_size": 12.4, "mean_absolute_difference_in_changes_between_members_as_percent_of_their_mean_size": 7.7}}}, {"quantity": "the reaction energy, in eV", "methods_and_checks": ["Plane-wave PAW DFT on slabs in VASP 6.6.1, with no zero-point terms. A learned potential proposed the structures, r²SCAN+rVV10 converged them, and any other method is a single point on those. Where 17 saddles from the same search were set against experiments, mostly for small molecules on silicon and metals, r²SCAN+rVV10's energy from the gas was off by 0.38 eV on average (70% of their mean size), and too low in 16. Against seven measured activation energies of eliminations from silanes, halodisilanes and germanes in the gas, r²SCAN+rVV10 with zero-point terms was off by 0.18 eV on average (8%), and missed our mark on the changes between like reactions (0.28 eV off, or about 100% of their mean size). On those molecules ωB97M-V (7%) and CCSD(T) (5%) met our marks. The highest step of one atom's removal didn't predict the measured activation energies of eight whole etches of Si and SiO₂, and missed our mark. Three of those, all by halogens or their atoms, had a stage for which no path to a stable product was found, and the other five were off by 0.8 eV on average (about 80%). These checks, and any counts of repeated searches, are from calculations in our DFT code, another code. The quickest 26 of 28 steps that were searched afresh in both codes had the same sort of outcome, though in one a search found only a part of the path. Their r²SCAN+rVV10 barriers and other energies differed by a mean 0.018 eV (under 2%), and by at most 0.05 eV but for two reaction energies (0.13 and 0.28 eV), whose searches probably found different products. The other 2 weren't compared. RPBE has no dispersion term, so can put a state that dispersion binds, as it does a large adsorbed molecule, far too high. The methods' agreement is therefore also counted without it. A value “on a cluster” is a hybrid's on the slab, corrected to the named method on a cluster that is cut from it, and so isn't independent of that hybrid's."], "members": [{"member": "0, (*Ge)₂(*GeCl)GeCl, bond to *GeCl (a dimer bond)", "note": "It's to the lowest product found. The path's own is +0.55 eV in r²SCAN+rVV10. ", "r²SCAN+rVV10": -0.04, "HSE06-D3(BJ)": 0.1, "rev-vdW-DF2": 0.06, "RPBE": 0.74}, {"member": "1, (*Ge)₂GeCl₂, bond to *Ge (a back bond)", "note": "Its own record lists a doubt. Its layer is crowded, and the value includes that strain or its relief. It's to the lowest product found. The path's own is -0.55 eV in r²SCAN+rVV10. ", "r²SCAN+rVV10": -0.67, "HSE06-D3(BJ)": -0.5, "rev-vdW-DF2": -0.44, "RPBE": -0.04}], "agreement": {"margin": 0.03, "all methods but RPBE": {"on_each_member's_sign": {"agree": 1, "disagree": 1}, "on_each_pair's_order": {"agree": 1, "disagree": 0}}, "all methods": {"on_each_member's_sign": {"agree": 1, "disagree": 1}, "on_each_pair's_order": {"agree": 1, "disagree": 0}}, "HSE06-D3(BJ) against r²SCAN+rVV10": {"on_each_member's_sign": {"agree": 1, "disagree": 1}, "on_each_pair's_order": {"agree": 1, "disagree": 0}, "mean_difference": 0.155, "mean_absolute_difference_as_percent_of_the_mean_size": 43.7, "mean_absolute_difference_in_changes_between_members_as_percent_of_their_mean_size": 4.8}, "rev-vdW-DF2 against r²SCAN+rVV10": {"on_each_member's_sign": {"agree": 1, "disagree": 1}, "on_each_pair's_order": {"agree": 1, "disagree": 0}, "mean_difference": 0.165, "mean_absolute_difference_as_percent_of_the_mean_size": 46.5, "mean_absolute_difference_in_changes_between_members_as_percent_of_their_mean_size": 20.6}, "RPBE against r²SCAN+rVV10": {"on_each_member's_sign": {"agree": 1, "disagree": 1}, "on_each_pair's_order": {"agree": 1, "disagree": 0}, "mean_difference": 0.705, "mean_absolute_difference_as_percent_of_the_mean_size": 198.6, "mean_absolute_difference_in_changes_between_members_as_percent_of_their_mean_size": 23.8}}}]}